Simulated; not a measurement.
{"formula": "Mg2SiS4", "space_group": "I-42m", "property": "elastic stiffness", "method": {"name": "r²SCAN, from the stresses under strains of about 1% with the atoms relaxed, at 0 K", "program": "dft", "known_error": "In our tests of r²SCAN on semiconductors and insulators without moments, the bulk modulus was typically 6% from the measured one (167 crystals), and the shear modulus 4%, mostly too high (57)."}, "notes": ["The constants are the independent ones, in Voigt's notation, with x along a and y in the plane of a and b.", "The first three moduli are a polycrystal's, as Hill's means of Reuss's and Voigt's bounds, and they give the sound speeds and the Debye temperature. The hydrostatic bulk modulus is a single crystal's, in the limit of zero pressure. The minimum conductivity is Cahill's estimate of what vibrations alone would carry in the same solid fully disordered, at high temperature, and isn't the crystal's.", "An elastically stable crystal can still have unstable vibrations.", "The remaining notes are on the crystal's structure and ground state.", "The gap in r²SCAN is typically 20 to 30% too narrow, by our tests."], "caution": "The crystal's structure or ground state is in some doubt; see the notes after the results.", "values": {"bulk_modulus_GPa": 39.1, "shear_modulus_GPa": 16.1, "young_modulus_GPa": 42.6, "poisson_ratio": 0.32, "elastically_stable": true, "elastic_constants_GPa": {"C11": 59.9, "C12": 25.3, "C13": 34.3, "C33": 45.2, "C44": 24.8, "C66": 17.4}, "density_g_per_cm3": 2.08, "hydrostatic_bulk_modulus_GPa": 39.1, "bulk_modulus_bounds_GPa": [39.1, 39.2], "shear_modulus_bounds_GPa": [14.1, 18.1], "universal_anisotropy_index": 1.4, "bulk_over_shear_modulus": 2.43, "young_moduli_along_x_y_z_GPa": [33.9, 33.9, 17.6], "linear_compressibilities_along_x_y_z_per_TPa": [7.28, 7.28, 11.1], "longitudinal_sound_speed_km_per_s": 5.41, "transverse_sound_speed_km_per_s": 2.79, "mean_sound_speed_km_per_s": 3.12, "debye_temperature_K": 325, "minimum_lattice_thermal_conductivity_W_per_m_K": 0.75}, "structure": {"cell": {"a": 5.913, "c": 9.379}, "sites": [["Mg", "4d", 0, 0.5, 0.25], ["Si", "2a", 0, 0, 0], ["S", "8i", 0.2193, 0.2193, 0.115]], "relaxed_in": "r²SCAN", "starting_structure": "a calculated one from the Alexandria database"}, "ground_state": {"method": "r²SCAN", "program": "dft", "energy_above_hull_meV_per_atom": 53, "magnetic_order": "none"}, "notes_on_the_results": {"notes": ["The remaining notes are on the crystal's structure and ground state.", "The crystal lies 53 meV per atom above another structure of this formula, one from the Materials Project in space group Pnma."]}, "run_times": {"this_property": ["r²SCAN relaxation in a fixed cell for the elastic constants (7 atoms, 5×5×5 k-mesh, 4 steps): 9 s on 16 vCPUs (AMD EPYC).", "r²SCAN relaxation in a fixed cell for the elastic constants, 4 runs (7 atoms, 5×5×5 k-mesh): from 7 s (1 step) to 23 s (4 steps) on 4 vCPUs (AMD EPYC), summing to 66 s.", "Together these used 6.8 vCPU-minutes."]}}